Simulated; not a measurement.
{"subject": "A step of wet etching: the Ge–H bond of Ge(SiH₃)₂F–H, attacked in water by H₂O₂, as an oxidant, with 3 further water molecules", "context": "The cluster is a free molecule that stands for one site of SiGe, with no lattice to hold it. The etchant is met in peroxide baths. Clusters and etchants are crossed systematically, so this needn't be a workable etch, and one step's rate isn't a film's etch rate.", "cluster_smiles": "[F][Ge:1]([SiH3])([SiH3])[H:2]", "etchant_smiles": "[OH:3][OH:4]", "numbered_atoms": "1 is the centre, 2 leaves it, and 3 or an atom like it attacks, and parts from 4. Protons on N, O, S and halogens are free to move, so the names are of the starting forms.", "total_charge": 0, "method": {"search": "A learned potential (OrbMol-v2), with a correction for the solvent that we fitted to DFT, searched at random for the complexes, intermediates and saddles, with protons passing directly or by way of the other molecules. It kept only paths on which the named etchant breaks the named bond, though a water may bind the centre too, and which leave the cluster's other bonds whole. So an attack by another of the molecules, on another bond or on a capping group may be faster. Most of that search ran on a quicker network that we taught to copy the potential, which then refined the lowest. A further search sought only a 1,2-shift, in which the oxidant's O binds one end of the bond, and the other end moves on to it as the oxidant splits. All structures are closed shells, so no path by way of radicals, or of the solid's own electrons and holes, was searched.", "structures_and_vibrations": "B3LYP-D4 in PySCF, in a C-PCM continuum of water with SMD's radii (but at least 2 Å for metals), then converged the lowest candidates, followed each saddle downhill to both its ends by relaxations in short steps, and gave the vibrations, by differences of its forces. Its basis is def2-SVP on H to F, and def2-TZVP on heavier atoms without the main groups' f functions, with diffuse functions on N, chalcogens and halogens. Every structure, vibration and energy here is from DFT or beyond. ", "energies": "Final energies are single points by PySCF, in the def2-TZVPD basis with density fitting, in SMD's continuum of water at 25 °C, with SMD18's radii for Br and I and at least 2 Å for each metal. Elements past Kr have def2's scalar-relativistic core potentials, and there is no other relativity, no spin–orbit coupling and no counterpoise correction. The second continuum is C-PCM, with 1.2 times the van der Waals radii (1.32 Å for H, and at least 2.4 Å for metals) and no surface tensions. The values in a vacuum are on the same structures. There most ions with two or more negative charges don't bind their last electrons, which only the basis holds in. CCSD(T) is a composite estimate of its basis limit in a vacuum, with ωB97M-V's solvation energy added: Hartree–Fock in quadruple zeta, MP2's correlation extrapolated from triple and quadruple zeta (both by PySCF), and Psi4's DLPNO-CCSD(T) less its local MP2 in triple zeta, with its normal cut-offs, but for a tight one on pairs and looser ones on triples. The bases are jun-cc-pV(n+d)Z for H, B to F and Al to Cl, cc-pwCVnZ for the d block, and aug-cc-pwCVnZ less its highest diffuse shell for the heavier p block, with core potentials from Cu on. The d block's outer cores and the heavier p block's d shells are correlated, and other cores are frozen. On 14 small reactions of ours, the local approximation was 0.014 eV (0.6% of their mean size) from canonical CCSD(T) on average, and at most 0.04 eV (3%), and bound every complex a little too weakly.", "charges_and_bond_orders": "Charges, Wiberg's bond orders (both in intrinsic atomic orbitals) and frontier levels are ωB97M-V's in SMD. Atoms are numbered by their lines in that point's own structure, and angles are in degrees.", "free_energies": "A free energy adds to each method's energy the zero-point and thermal terms of a rigid rotor and harmonic oscillator, with Grimme's free-rotor entropy for soft modes, at 1 mol/L. Each state is the lowest arrangement that was found for it, with no symmetry number or entropy of conformers, so values are for one bond. Changes of conformer and of hydrogen bonds, the moves of protons away from an intermediate's centre or within the reactants' and products' complexes, and a metal's uptake of water are all taken to be fast.", "barriers_and_rates": "The barrier is the largest rise in free energy along the path, from the separate reactants, their complex, or any intermediate that is reached before that rise's top. B3LYP-D4, with estimated thermal terms, judges which minima off the path are so reached. But where such a minimum seemed deep enough to raise the barrier, and its way in lay within about 30 kJ/mol of that top, ωB97M-V at 25 °C settles it for all methods. Every method's barrier is along the path that is lowest by ωB97M-V, which needn't be its own lowest. Rates are Eyring's, with no tunnelling or recrossing. The continuum is that of pure water at 25 °C at every temperature, which is a rough stand-in for a hot or concentrated bath, and its own entropy is counted in the energy. Bringing molecules together costs a gas's entropy here, so a barrier from the separate reactants probably grows too fast with temperature, by roughly 15 kJ/mol in 100 K, and these rates give no reliable activation energy."}, "known_errors": "These calculations missed their check against measurements, in every method. On 31 measured rates of molecules in water, ωB97M-V's barriers are 13 kJ/mol (17%) off on average, which is over a hundredfold in rate. It orders 49 of 53 clearly different pairs of molecules' rates rightly, but its differences are about as far off as the measured ones are large. Against 19 etch rates of Si, Ge and their compounds, each taken as one site's barrier, it's 27 kJ/mol (30%) off, and orders only 16 of 21 clear pairs rightly, so it doesn't predict selectivities. Its 22 activation energies are 30 kJ/mol (51%) too low on average. No molecule tested an oxidation, fluoride's attack on Si, or any bond of Si or Ge but Si–O, and nothing tested HfO₂, ZrO₂, a low-k film or any III–V compound but AlN. For bonds of Ge, ωB97M-V rightly makes SiGe slower than Si in TMAH, but with a barrier 40 kJ/mol (46%) too high. That of Ge in H₂O₂ is 57 (83%) too high, which wrongly makes it slower than Si there, though it really etches far faster. In our oxidations by peroxides, ωB97M-V is on average 14 kJ/mol (about 12% of the barrier) above CCSD(T) at 100 highest saddles whose O–O is over 1.7 Å, by up to 49, but on average level with it at 292 shorter ones. So a barrier with a long O–O is probably too high, and its choice between two mechanisms with unlike O–O lengths is unreliable. The products' complex is the lowest oxidised form that was found, which may lie further steps beyond the last saddle. In our own tests, three new searches in place of the one, with an earlier and less thorough way of following them up, moved 102 barriers by 4 kJ/mol (6%) on average, 13 of them by over 10, and by at most 26. Converging and vibrating the structures again in a triple-zeta basis on every atom moved 21 smaller cases' barriers by 1.2 kJ/mol (1.4%) on average, and by at most 4. The forces leave out the grid's response. Adding it, on a finer grid, moved 34 structures' free energies by 0.3 kJ/mol on average (0.4% of a typical barrier), and by at most 3.", "separate_reactants": {"about": "The zero of every level is the cluster alone at 1 mol/L, and the etchant together with its waters at 1 mol/L, each in the continuum.", "cluster": {"centre": "Ge2", "centre's_charge": 0.55, "centre's_neighbours": [{"atoms": "Ge2–H5", "group": "H, which leaves", "length_ang": 1.543, "bond_order": 0.94, "charge": -0.08}, {"atoms": "Ge2–F1", "group": "F", "length_ang": 1.828, "bond_order": 0.58, "charge": -0.61, "hydrogen_bonds_accepted": 0, "angle_from_the_leaving_atom": 102}, {"atoms": "Ge2–Si3", "group": "SiH₃", "length_ang": 2.4, "bond_order": 0.97, "charge": 0.44, "angle_from_the_leaving_atom": 113}, {"atoms": "Ge2–Si4", "group": "SiH₃", "length_ang": 2.4, "bond_order": 0.97, "charge": 0.44, "angle_from_the_leaving_atom": 113}], "highest_filled_eV": -9.676, "lowest_empty_eV": 0.758}, "etchant_with_its_waters": {"molecules": "H₂O₂ + 3 H₂O", "highest_filled_eV": -10.452}}, "mechanism": "oxidation in several steps", "lowest_path_found": [{"point": "the reactants' complex", "molecules": "GeSi₂H₇F + H₂O₂ + 3 H₂O", "free_energy_at_25_C_kJ_per_mol": {"ωB97M-V": 21.2, "PBE0-D3(BJ)": 24.5, "r²SCAN-D4": 20.4, "LC-ωPBE-D3(BJ)": 23.6, "ωB97M-V in C-PCM": 21.0}, "energy_without_thermal_terms_by_ωB97M-V_kJ_per_mol": -31.9, "centre": "Ge2", "centre's_charge": 0.53, "centre's_neighbours": [{"atoms": "Ge2–H5", "group": "H, which leaves", "length_ang": 1.537, "bond_order": 0.94, "charge": -0.08}, {"atoms": "Ge2–F1", "group": "F", "length_ang": 1.86, "bond_order": 0.52, "charge": -0.64, "hydrogen_bonds_accepted": 0, "angle_from_the_leaving_atom": 99}, {"atoms": "Ge2–Si3", "group": "SiH₃", "length_ang": 2.398, "bond_order": 0.97, "charge": 0.43, "angle_from_the_leaving_atom": 116}, {"atoms": "Ge2–Si4", "group": "SiH₃", "length_ang": 2.399, "bond_order": 0.97, "charge": 0.43, "angle_from_the_leaving_atom": 117}]}, {"point": "saddle 1", "what": "Between the two ends of its descents, Ge2–O7 forms, H20 moves from O7 to O8 and H24 moves from O8 to O10.", "unstable_mode_per_cm": "440i", "that_mode_mostly_changes": ["O8–H24", "O10–H24"], "free_energy_at_25_C_kJ_per_mol": {"ωB97M-V": 69.5, "PBE0-D3(BJ)": 62.3, "r²SCAN-D4": 49.4, "LC-ωPBE-D3(BJ)": 67.0, "ωB97M-V in C-PCM": 76.7}, "energy_without_thermal_terms_by_ωB97M-V_kJ_per_mol": 19.8, "centre": "Ge2", "centre's_charge": 0.53, "centre's_neighbours": [{"atoms": "Ge2–H5", "group": "H, which leaves", "length_ang": 1.54, "bond_order": 0.93, "charge": -0.1}, {"atoms": "Ge2–F1", "group": "F", "length_ang": 1.971, "bond_order": 0.38, "charge": -0.71, "hydrogen_bonds_accepted": 0, "angle_from_the_leaving_atom": 92}, {"atoms": "Ge2–Si3", "group": "SiH₃", "length_ang": 2.391, "bond_order": 0.97, "charge": 0.42, "angle_from_the_leaving_atom": 119}, {"atoms": "Ge2–Si4", "group": "SiH₃", "length_ang": 2.396, "bond_order": 0.96, "charge": 0.41, "angle_from_the_leaving_atom": 120}, {"atoms": "Ge2–O7", "group": "O(O)", "length_ang": 2.135, "bond_order": 0.35, "charge": -0.48, "hydrogen_bonds_accepted": 2, "angle_from_the_leaving_atom": 88}], "other_changing_bonds": [{"atoms": "O7–H20", "length_ang": 1.548, "bond_order": 0.18}, {"atoms": "O8–H20", "length_ang": 1.026, "bond_order": 0.66}, {"atoms": "O8–H24", "length_ang": 1.267, "bond_order": 0.37}, {"atoms": "O10–H24", "length_ang": 1.159, "bond_order": 0.47}]}, {"point": "intermediate 1", "what": "an adduct", "molecules": "GeSi₂H₈O₂F⁻ + H₃O⁺ + 2 H₂O", "free_energy_at_25_C_kJ_per_mol": {"ωB97M-V": 65.3, "PBE0-D3(BJ)": 62.7, "r²SCAN-D4": 49.4, "LC-ωPBE-D3(BJ)": 64.0, "ωB97M-V in C-PCM": 73.5}, "energy_without_thermal_terms_by_ωB97M-V_kJ_per_mol": 11.4, "centre": "Ge2", "centre's_charge": 0.5, "centre's_neighbours": [{"atoms": "Ge2–H5", "group": "H, which leaves", "length_ang": 1.54, "bond_order": 0.92, "charge": -0.09}, {"atoms": "Ge2–F1", "group": "F", "length_ang": 2.127, "bond_order": 0.27, "charge": -0.68, "hydrogen_bonds_accepted": 1, "angle_from_the_leaving_atom": 85}, {"atoms": "Ge2–Si3", "group": "SiH₃", "length_ang": 2.394, "bond_order": 0.96, "charge": 0.41, "angle_from_the_leaving_atom": 122}, {"atoms": "Ge2–Si4", "group": "SiH₃", "length_ang": 2.389, "bond_order": 0.97, "charge": 0.43, "angle_from_the_leaving_atom": 118}, {"atoms": "Ge2–O7", "group": "O(O)", "length_ang": 2.01, "bond_order": 0.46, "charge": -0.53, "hydrogen_bonds_accepted": 1, "angle_from_the_leaving_atom": 85}]}, {"point": "saddle 2", "what": "Between the two ends of its descents, Ge2–O6 forms, H5–O7 forms, Ge2–H5 breaks and O6–O7 breaks.", "unstable_mode_per_cm": "760i", "that_mode_mostly_changes": ["H5–O7"], "free_energy_at_25_C_kJ_per_mol": {"ωB97M-V": 141.3, "PBE0-D3(BJ)": 128.9, "r²SCAN-D4": 98.4, "LC-ωPBE-D3(BJ)": 162.2, "ωB97M-V in C-PCM": 142.8}, "energy_without_thermal_terms_by_ωB97M-V_kJ_per_mol": 94.5, "centre": "Ge2", "centre's_charge": 0.64, "centre's_neighbours": [{"atoms": "Ge2–H5", "group": "H, which leaves", "length_ang": 1.623, "bond_order": 0.66, "charge": -0.03}, {"atoms": "Ge2–F1", "group": "F", "length_ang": 1.895, "bond_order": 0.46, "charge": -0.66, "hydrogen_bonds_accepted": 0, "angle_from_the_leaving_atom": 93}, {"atoms": "Ge2–Si3", "group": "SiH₃", "length_ang": 2.394, "bond_order": 0.96, "charge": 0.42, "angle_from_the_leaving_atom": 116}, {"atoms": "Ge2–Si4", "group": "SiH₃", "length_ang": 2.394, "bond_order": 0.95, "charge": 0.42, "angle_from_the_leaving_atom": 116}, {"atoms": "Ge2–O7", "group": "O(O)", "length_ang": 2.031, "bond_order": 0.44, "charge": -0.51, "hydrogen_bonds_accepted": 1, "angle_from_the_leaving_atom": 53}], "other_changing_bonds": [{"atoms": "H5–O7", "length_ang": 1.661, "bond_order": 0.22}, {"atoms": "O6–O7", "length_ang": 1.717, "bond_order": 0.64}]}, {"point": "the products' complex", "molecules": "GeSi₂H₇OF + 4 H₂O", "free_energy_at_25_C_kJ_per_mol": {"ωB97M-V": -355.6, "PBE0-D3(BJ)": -355.2, "r²SCAN-D4": -358.5, "LC-ωPBE-D3(BJ)": -354.5, "ωB97M-V in C-PCM": -352.7}, "energy_without_thermal_terms_by_ωB97M-V_kJ_per_mol": -416.6, "centre": "Ge2", "centre's_charge": 0.88, "centre's_neighbours": [{"atoms": "Ge2–H5", "group": "H(O), which leaves", "length_ang": 2.38, "bond_order": 0, "charge": 0.38}, {"atoms": "Ge2–F1", "group": "F", "length_ang": 1.839, "bond_order": 0.55, "charge": -0.59, "hydrogen_bonds_accepted": 1}, {"atoms": "Ge2–Si3", "group": "SiH₃", "length_ang": 2.409, "bond_order": 0.94, "charge": 0.44}, {"atoms": "Ge2–Si4", "group": "SiH₃", "length_ang": 2.404, "bond_order": 0.95, "charge": 0.45}, {"atoms": "Ge2–O7", "group": "OH", "length_ang": 1.803, "bond_order": 0.81, "charge": -0.84, "hydrogen_bonds_accepted": 1}]}], "barrier": {"at_25_C_kJ_per_mol": {"ωB97M-V": 141.3, "PBE0-D3(BJ)": 128.9, "r²SCAN-D4": 98.4, "LC-ωPBE-D3(BJ)": 162.2, "ωB97M-V in C-PCM": 142.8}, "range_over_the_methods_kJ_per_mol": 63.8, "that_range_as_percent_of_ωB97M-V's_barrier": 45, "by_ωB97M-V_it_runs": "from the separate reactants to saddle 2", "its_parts_by_ωB97M-V_kJ_per_mol": {"energy_in_a_vacuum": 61.3, "the_continuum": 33.2, "zero_point_energy": -2.7, "thermal_enthalpy": 1.9, "minus_T_times_entropy": 47.5}, "the_same_rise_by_the_structures'_B3LYP-D4_kJ_per_mol": 126.6}, "rates": [{"celsius": 25, "barrier_by_ωB97M-V_kJ_per_mol": 141.3, "log10_of_the_rate_per_second_with_1_mol_per_L_of_etchant": {"ωB97M-V": -12.0, "PBE0-D3(BJ)": -9.8, "r²SCAN-D4": -4.5, "LC-ωPBE-D3(BJ)": -15.6, "ωB97M-V in C-PCM": -12.2}, "log10_of_the_dilute_rate_constant_from_the_separate_reactants_by_ωB97M-V_L_per_mol_s": -12.0}, {"celsius": 80, "barrier_by_ωB97M-V_kJ_per_mol": 150.8, "log10_of_the_rate_per_second_with_1_mol_per_L_of_etchant": {"ωB97M-V": -9.4, "PBE0-D3(BJ)": -7.6, "r²SCAN-D4": -3.1, "LC-ωPBE-D3(BJ)": -12.5, "ωB97M-V in C-PCM": -9.7}}], "another_path": {"mechanism": "oxidation in one step", "points": ["the reactants' complex", {"point": "saddle 3", "what": "Between the two ends of its descents, Ge2–O7 forms, H5–O7 forms, Ge2–H5 breaks, O6–O7 breaks, H20 moves from O7 to O8, H22 moves from O9 to O6, H23 moves from O8 to O10 and H24 moves from O10 to O9.", "unstable_mode_per_cm": "724i", "that_mode_mostly_changes": ["H5–O7"], "free_energy_at_25_C_kJ_per_mol": {"ωB97M-V": 148.7, "PBE0-D3(BJ)": 135.3, "r²SCAN-D4": 107.7, "LC-ωPBE-D3(BJ)": 168.2, "ωB97M-V in C-PCM": 151.2}, "energy_without_thermal_terms_by_ωB97M-V_kJ_per_mol": 96.5, "centre": "Ge2", "centre's_charge": 0.63, "centre's_neighbours": [{"atoms": "Ge2–H5", "group": "H, which leaves", "length_ang": 1.612, "bond_order": 0.69, "charge": -0.03}, {"atoms": "Ge2–F1", "group": "F", "length_ang": 1.894, "bond_order": 0.46, "charge": -0.66, "hydrogen_bonds_accepted": 0, "angle_from_the_leaving_atom": 93}, {"atoms": "Ge2–Si3", "group": "SiH₃", "length_ang": 2.393, "bond_order": 0.96, "charge": 0.43, "angle_from_the_leaving_atom": 117}, {"atoms": "Ge2–Si4", "group": "SiH₃", "length_ang": 2.395, "bond_order": 0.96, "charge": 0.42, "angle_from_the_leaving_atom": 117}, {"atoms": "Ge2–O7", "group": "O(O)", "length_ang": 2.058, "bond_order": 0.41, "charge": -0.5, "hydrogen_bonds_accepted": 1, "angle_from_the_leaving_atom": 53}], "other_changing_bonds": [{"atoms": "H5–O7", "length_ang": 1.683, "bond_order": 0.2}, {"atoms": "O6–O7", "length_ang": 1.699, "bond_order": 0.65}, {"atoms": "O6–H22", "length_ang": 1.045, "bond_order": 0.62}, {"atoms": "O9–H22", "length_ang": 1.486, "bond_order": 0.21}]}, "the products' complex"], "barrier_at_25_C_kJ_per_mol": {"ωB97M-V": 148.7, "PBE0-D3(BJ)": 135.3, "r²SCAN-D4": 107.7, "LC-ωPBE-D3(BJ)": 168.2, "ωB97M-V in C-PCM": 151.2}}, "a_third_path": {"mechanism": "oxidation in several steps", "points": ["the reactants' complex", {"point": "held point 1", "what": "No lower saddle was found for this part, in which Ge2–O8 forms. In its place this is the structure relaxed with Ge2–O8 held apart, from which DFT falls to the bonded side when it's let go.", "force_left_on_that_bond_eV_per_ang": 0.09, "free_energy_at_25_C_kJ_per_mol": {"ωB97M-V": 29.7, "PBE0-D3(BJ)": 32.0, "r²SCAN-D4": 30.4, "LC-ωPBE-D3(BJ)": 30.4, "ωB97M-V in C-PCM": 35.9}, "energy_without_thermal_terms_by_ωB97M-V_kJ_per_mol": -16.7, "centre": "Ge2", "centre's_charge": 0.52, "centre's_neighbours": [{"atoms": "Ge2–H5", "group": "H, which leaves", "length_ang": 1.539, "bond_order": 0.94, "charge": -0.07}, {"atoms": "Ge2–F1", "group": "F", "length_ang": 1.85, "bond_order": 0.55, "charge": -0.58, "hydrogen_bonds_accepted": 1, "angle_from_the_leaving_atom": 101}, {"atoms": "Ge2–Si3", "group": "SiH₃", "length_ang": 2.4, "bond_order": 0.97, "charge": 0.44, "angle_from_the_leaving_atom": 116}, {"atoms": "Ge2–Si4", "group": "SiH₃", "length_ang": 2.4, "bond_order": 0.97, "charge": 0.45, "angle_from_the_leaving_atom": 114}, {"atoms": "Ge2–O8", "group": "OH₂", "length_ang": 3.457, "bond_order": 0, "charge": -0.84, "hydrogen_bonds_accepted": 0, "angle_from_the_leaving_atom": 66}]}, {"point": "intermediate 2", "what": "an adduct", "molecules": "GeSi₂H₉OF + H₂O₂ + 2 H₂O", "free_energy_at_25_C_kJ_per_mol": {"ωB97M-V": 26.5, "PBE0-D3(BJ)": 31.8, "r²SCAN-D4": 27.5, "LC-ωPBE-D3(BJ)": 29.6, "ωB97M-V in C-PCM": 24.0}, "energy_without_thermal_terms_by_ωB97M-V_kJ_per_mol": -30.3, "centre": "Ge2", "centre's_charge": 0.51, "centre's_neighbours": [{"atoms": "Ge2–H5", "group": "H, which leaves", "length_ang": 1.534, "bond_order": 0.94, "charge": -0.08}, {"atoms": "Ge2–F1", "group": "F", "length_ang": 1.905, "bond_order": 0.46, "charge": -0.62, "hydrogen_bonds_accepted": 1, "angle_from_the_leaving_atom": 96}, {"atoms": "Ge2–Si3", "group": "SiH₃", "length_ang": 2.395, "bond_order": 0.97, "charge": 0.44, "angle_from_the_leaving_atom": 118}, {"atoms": "Ge2–Si4", "group": "SiH₃", "length_ang": 2.39, "bond_order": 0.97, "charge": 0.45, "angle_from_the_leaving_atom": 117}, {"atoms": "Ge2–O8", "group": "OH₂", "length_ang": 2.501, "bond_order": 0.17, "charge": -0.76, "hydrogen_bonds_accepted": 0, "angle_from_the_leaving_atom": 79}]}, {"point": "saddle 4", "what": "Between the two ends of its descents, Ge2–O7 forms, H5–O7 forms, Ge2–H5 breaks, O6–O7 breaks, H20 moves from O8 to O9 and H21 moves from O9 to O6.", "unstable_mode_per_cm": "897i", "that_mode_mostly_changes": ["H5–O7", "Ge2–H5"], "free_energy_at_25_C_kJ_per_mol": {"ωB97M-V": 167.5, "PBE0-D3(BJ)": 134.0, "r²SCAN-D4": 86.3, "LC-ωPBE-D3(BJ)": 196.2, "ωB97M-V in C-PCM": 172.5}, "energy_without_thermal_terms_by_ωB97M-V_kJ_per_mol": 125.6, "centre": "Ge2", "centre's_charge": 0.56, "centre's_neighbours": [{"atoms": "Ge2–H5", "group": "H, which leaves", "length_ang": 1.694, "bond_order": 0.55, "charge": 0.07}, {"atoms": "Ge2–F1", "group": "F", "length_ang": 1.874, "bond_order": 0.5, "charge": -0.61, "hydrogen_bonds_accepted": 1, "angle_from_the_leaving_atom": 95}, {"atoms": "Ge2–Si3", "group": "SiH₃", "length_ang": 2.4, "bond_order": 0.95, "charge": 0.46, "angle_from_the_leaving_atom": 111}, {"atoms": "Ge2–Si4", "group": "SiH₃", "length_ang": 2.399, "bond_order": 0.94, "charge": 0.48, "angle_from_the_leaving_atom": 111}, {"atoms": "Ge2–O7", "group": "OH(O)", "length_ang": 2.93, "bond_order": 0.13, "charge": -0.47, "hydrogen_bonds_accepted": 1, "angle_from_the_leaving_atom": 9}], "other_changing_bonds": [{"atoms": "H5–O7", "length_ang": 1.282, "bond_order": 0.36}, {"atoms": "O6–O7", "length_ang": 1.819, "bond_order": 0.59}]}, "the products' complex"], "barrier_at_25_C_kJ_per_mol": {"ωB97M-V": 167.5, "PBE0-D3(BJ)": 134.0, "r²SCAN-D4": 86.3, "LC-ωPBE-D3(BJ)": 196.2, "ωB97M-V in C-PCM": 172.5}}, "other_minima": [{"point": "intermediate 3", "what": "an adduct", "molecules": "GeSi₂H₉O₂F + 3 H₂O", "free_energy_at_25_C_kJ_per_mol": {"ωB97M-V": 24.2, "PBE0-D3(BJ)": 29.6, "r²SCAN-D4": 23.6, "LC-ωPBE-D3(BJ)": 26.9, "ωB97M-V in C-PCM": 21.7}, "energy_without_thermal_terms_by_ωB97M-V_kJ_per_mol": -30.3, "centre": "Ge2", "centre's_charge": 0.5, "centre's_neighbours": [{"atoms": "Ge2–H5", "group": "H, which leaves", "length_ang": 1.536, "bond_order": 0.94, "charge": -0.08}, {"atoms": "Ge2–F1", "group": "F", "length_ang": 1.89, "bond_order": 0.48, "charge": -0.62, "hydrogen_bonds_accepted": 1, "angle_from_the_leaving_atom": 96}, {"atoms": "Ge2–Si3", "group": "SiH₃", "length_ang": 2.4, "bond_order": 0.97, "charge": 0.43, "angle_from_the_leaving_atom": 118}, {"atoms": "Ge2–Si4", "group": "SiH₃", "length_ang": 2.393, "bond_order": 0.97, "charge": 0.45, "angle_from_the_leaving_atom": 116}, {"atoms": "Ge2–O7", "group": "OH(O)", "length_ang": 2.53, "bond_order": 0.15, "charge": -0.4, "hydrogen_bonds_accepted": 0, "angle_from_the_leaving_atom": 75}]}], "rival_saddles": [{"between_the_same_states_as": "saddle 3", "point": "saddle 5", "what": "Between the two ends of its descents, Ge2–O7 forms, H5–O7 forms, Ge2–H5 breaks, O6–O7 breaks, H18 moves from O7 to O9, H22 moves from O9 to O10 and H24 moves from O10 to O6.", "unstable_mode_per_cm": "874i", "that_mode_mostly_changes": ["H5–O7", "Ge2–H5"], "free_energy_at_25_C_kJ_per_mol": {"ωB97M-V": 162.3, "PBE0-D3(BJ)": 129.8, "r²SCAN-D4": 85.4, "LC-ωPBE-D3(BJ)": 188.7, "ωB97M-V in C-PCM": 163.1}, "energy_without_thermal_terms_by_ωB97M-V_kJ_per_mol": 117.4, "centre": "Ge2", "centre's_charge": 0.58, "centre's_neighbours": [{"atoms": "Ge2–H5", "group": "H, which leaves", "length_ang": 1.674, "bond_order": 0.59, "charge": 0.05}, {"atoms": "Ge2–F1", "group": "F", "length_ang": 1.846, "bond_order": 0.54, "charge": -0.63, "hydrogen_bonds_accepted": 0, "angle_from_the_leaving_atom": 96}, {"atoms": "Ge2–Si3", "group": "SiH₃", "length_ang": 2.401, "bond_order": 0.95, "charge": 0.46, "angle_from_the_leaving_atom": 112}, {"atoms": "Ge2–Si4", "group": "SiH₃", "length_ang": 2.4, "bond_order": 0.95, "charge": 0.47, "angle_from_the_leaving_atom": 110}, {"atoms": "Ge2–O7", "group": "OH(O)", "length_ang": 2.971, "bond_order": 0.12, "charge": -0.47, "hydrogen_bonds_accepted": 0, "angle_from_the_leaving_atom": 5}], "other_changing_bonds": [{"atoms": "H5–O7", "length_ang": 1.313, "bond_order": 0.33}, {"atoms": "O6–O7", "length_ang": 1.793, "bond_order": 0.62}]}], "net_reaction": {"about": "That bond's reaction with the neutral reagent, between separate molecules in the continuum with no explicit water, each at 1 mol/L but for water, which is pure. The path's own products may differ from these, as by taking up water. Against eight measured equilibria, ωB97M-V's net reactions are 28 kJ/mol (109%) too favourable for the four in which HF replaces a borate's OH, and 6 (47%) off on average for the rest.", "smiles": "OO + [F][GeH]([SiH3])[SiH3] >> O + [OH][Ge]([F])([SiH3])[SiH3]", "free_energy_at_25_C_kJ_per_mol": {"ωB97M-V": -372.3, "PBE0-D3(BJ)": -366.9, "r²SCAN-D4": -370.1, "LC-ωPBE-D3(BJ)": -372.0, "CCSD(T)": -382.2, "ωB97M-V in C-PCM": -367.8}, "energy_without_thermal_terms_by_ωB97M-V_kJ_per_mol": -390.5}, "other_saddles_or_held_points": {"about": "These are the structures' own B3LYP-D4 energies, with no thermal terms, above the reactants' complex. None is on the paths above.", "list": [{"between": ["the reactants' complex", "intermediate 3"], "is_a_saddle": true, "energy_kJ_per_mol": 13.9, "changing_bonds_ang": ["Ge–O 3.18"]}]}, "starts_in_the_search": 11721, "doubts": ["Some of these results are doubtful; see the notes after them."], "series": ["Ge–H, with F or SiH₃ on the centre, in which what changes is the number of SiH₃ groups on the centre", "MF–H with two M′H₃ groups, in which what changes is the elements M and M′", "Ge(SiH₃)₂F–H with each etchant"], "structures_ang": {"the separate cluster": ["F 0.596 1.262 1.835", "Ge -0.312 0.714 0.346", "Si 1.343 0.809 -1.389", "Si -1.182 -1.435 0.966", "H -1.403 1.798 0.210", "H 0.710 0.418 -2.673", "H 1.881 2.188 -1.490", "H 2.442 -0.135 -1.065", "H -2.054 -1.297 2.159", "H -0.053 -2.347 1.273", "H -1.967 -1.975 -0.172"], "the reactants' complex": ["F 0.153 3.240 1.125", "Ge -0.377 1.602 0.420", "Si -2.263 1.091 1.812", "Si -0.773 2.222 -1.863", "H 0.901 0.800 0.712", "O -0.681 -1.191 -1.787", "O -1.148 -0.770 -0.491", "O 2.476 -1.585 0.942", "O -0.094 -2.602 1.107", "O 1.957 -0.771 -1.661", "H -2.276 2.009 2.980", "H -2.193 -0.310 2.294", "H -3.517 1.277 1.038", "H -0.862 3.704 -1.918", "H 0.334 1.777 -2.746", "H -2.054 1.645 -2.339", "H -0.808 -1.492 0.120", "H 0.302 -1.002 -1.752", "H 2.567 -0.829 1.545", "H 3.248 -2.146 1.119", "H 0.854 -2.332 1.093", "H -0.110 -3.491 0.719", "H 2.213 -1.024 -0.744", "H 2.153 0.176 -1.725"], "saddle 1": ["F 2.206 2.535 1.892", "Ge 1.319 1.410 0.538", "Si 3.122 -0.158 0.634", "Si -0.576 1.204 1.989", "H 1.370 2.540 -0.506", "O 0.978 0.183 -2.164", "O 0.266 0.238 -0.903", "O -0.535 -2.133 -0.327", "O -2.262 0.717 -1.619", "O -2.855 -1.649 -0.820", "H 2.961 -1.260 -0.352", "H 3.170 -0.757 1.994", "H 4.425 0.514 0.381", "H -1.618 0.279 1.475", "H -1.196 2.540 2.196", "H -0.113 0.698 3.308", "H 1.496 -0.639 -2.092", "H -2.746 -0.687 -1.165", "H -0.401 -2.301 0.620", "H -0.136 -1.208 -0.521", "H -1.298 0.650 -1.356", "H -2.632 1.431 -1.079", "H -3.176 -2.190 -1.562", "H -1.768 -1.958 -0.562"], "intermediate 1": ["F 2.332 -0.148 -0.315", "Ge 0.360 0.535 -0.726", "Si 0.323 1.068 1.607", "Si 1.313 2.106 -2.252", "H 0.106 -0.896 -1.236", "O -2.011 2.148 -0.647", "O -1.590 0.839 -1.110", "O 1.737 -2.451 0.628", "O -0.667 -2.686 1.222", "O -2.493 -1.124 0.435", "H 0.798 -0.090 2.408", "H 1.247 2.207 1.853", "H -1.027 1.448 2.097", "H 0.268 2.946 -2.896", "H 2.260 3.001 -1.535", "H 2.063 1.391 -3.318", "H -2.114 2.640 -1.480", "H -2.943 -0.753 1.210", "H 1.960 -3.113 -0.046", "H 2.021 -1.562 0.247", "H 0.349 -2.521 0.924", "H -0.697 -2.663 2.195", "H -1.364 -1.987 0.868", "H -2.235 -0.338 -0.134"], "saddle 2": ["F 1.517 -0.191 3.384", "Ge 1.004 -0.124 1.561", "Si 2.006 -2.162 0.805", "Si 1.863 2.047 1.030", "H -0.575 -0.208 1.927", "O -0.440 -0.073 -1.445", "O -0.561 -0.125 0.267", "O -2.205 2.112 0.547", "O -0.791 -2.634 -1.932", "O -2.512 1.403 -2.060", "H 3.290 -2.406 1.510", "H 1.081 -3.295 1.066", "H 2.259 -2.070 -0.655", "H 3.215 2.232 1.617", "H 1.942 2.198 -0.444", "H 0.949 3.085 1.575", "H -1.277 0.432 -1.718", "H -1.577 1.350 0.550", "H -1.082 -3.091 -1.126", "H -1.652 2.895 0.692", "H -0.594 -1.049 -1.649", "H 0.057 -3.050 -2.156", "H -3.343 0.919 -2.188", "H -2.575 1.804 -1.157"], "the products' complex": ["F -0.995 -0.463 -1.286", "Ge 0.832 -0.305 -1.161", "Si 1.535 -2.607 -1.082", "Si 1.364 1.358 -2.813", "H 0.869 -0.083 1.208", "O 0.461 -1.061 2.529", "O 1.051 0.516 0.430", "O -0.441 2.775 0.827", "O -2.196 -0.490 2.743", "O -2.564 1.021 0.494", "H 1.079 -3.275 -2.325", "H 3.013 -2.649 -0.982", "H 0.913 -3.234 0.110", "H 0.945 0.858 -4.144", "H 0.620 2.591 -2.458", "H 2.826 1.605 -2.789", "H 0.563 -1.993 2.286", "H 0.168 2.010 0.673", "H -1.907 1.745 0.629", "H -0.311 3.352 0.059", "H -0.517 -0.924 2.626", "H -2.785 -1.257 2.684", "H -2.386 0.046 1.929", "H -2.138 0.463 -0.186"], "saddle 3": ["F 0.617 -2.796 2.202", "Ge -0.189 -1.622 0.953", "Si -2.315 -2.709 0.796", "Si 0.140 0.429 2.146", "H 0.894 -1.976 -0.187", "O -1.233 0.156 -1.726", "O -0.138 -0.904 -0.974", "O 2.229 0.217 -1.853", "O -0.619 2.511 -1.040", "O 2.043 2.662 -0.702", "H -2.808 -3.062 2.152", "H -2.176 -3.950 -0.009", "H -3.293 -1.807 0.138", "H 0.035 0.176 3.606", "H -0.896 1.415 1.748", "H 1.484 0.983 1.841", "H -0.974 0.060 -2.661", "H 2.947 -0.365 -1.561", "H 2.277 2.587 0.236", "H 1.401 -0.217 -1.529", "H -1.065 2.719 -0.203", "H -0.936 1.113 -1.431", "H 2.221 1.763 -1.083", "H 0.357 2.619 -0.858"], "held point 1": ["F 2.138 -0.831 1.080", "Ge 1.083 0.582 0.519", "Si 0.904 0.138 -1.833", "Si 2.353 2.485 1.244", "H -0.193 0.327 1.341", "O -1.982 -3.043 -0.963", "O -1.771 -2.177 0.165", "O -1.482 2.809 -0.121", "O -2.508 0.336 -0.812", "O 0.589 -3.083 0.989", "H 0.134 -1.109 -2.059", "H 0.246 1.279 -2.513", "H 2.281 -0.029 -2.360", "H 3.662 2.483 0.545", "H 2.567 2.398 2.710", "H 1.607 3.724 0.914", "H -1.584 -2.544 -1.701", "H -0.877 -2.476 0.511", "H -1.842 1.910 -0.305", "H -1.407 2.851 0.844", "H -2.206 -0.505 -0.401", "H -3.474 0.311 -0.748", "H 1.221 -2.341 1.089", "H 0.541 -3.496 1.865"], "intermediate 2": ["F 1.860 -0.952 1.351", "Ge 0.927 0.478 0.505", "Si 0.887 -0.439 -1.707", "Si 2.417 2.276 1.018", "H -0.344 0.374 1.358", "O -1.922 -1.549 -0.446", "O -2.146 -2.049 0.884", "O -0.425 2.376 -0.401", "O -2.783 1.086 -0.749", "O 0.236 -3.092 1.485", "H -0.339 -0.055 -2.445", "H 2.064 0.094 -2.444", "H 1.007 -1.917 -1.642", "H 3.708 1.741 1.523", "H 1.820 3.160 2.051", "H 2.670 3.068 -0.212", "H -2.353 -2.216 -1.010", "H -1.254 -2.449 1.107", "H -0.151 2.750 -1.253", "H -1.317 1.969 -0.562", "H -3.429 1.290 -0.055", "H -2.546 0.141 -0.608", "H 0.521 -3.725 0.809", "H 0.892 -2.358 1.442"], "saddle 4": ["F 2.047 -1.074 1.108", "Ge 1.141 0.323 0.247", "Si 1.503 -0.266 -2.051", "Si 1.892 2.251 1.462", "H -0.400 -0.155 0.764", "O -2.973 -1.816 1.238", "O -1.438 -0.891 0.926", "O -0.415 2.082 -0.733", "O -2.477 0.409 -1.323", "O 0.135 -3.077 0.939", "H 0.225 -0.757 -2.617", "H 1.955 0.941 -2.786", "H 2.536 -1.328 -2.118", "H 3.056 1.868 2.299", "H 0.782 2.733 2.317", "H 2.280 3.293 0.482", "H -3.151 -1.387 2.092", "H -0.932 -1.758 0.886", "H -0.105 2.587 -1.501", "H -1.219 1.587 -1.037", "H -2.229 -0.175 -0.573", "H -3.371 0.721 -1.114", "H 0.967 -2.565 1.003", "H 0.192 -3.544 0.090"], "intermediate 3": ["F 2.575 -0.279 -0.511", "Ge 0.825 0.417 -0.673", "Si 0.463 0.929 1.643", "Si 1.170 2.184 -2.250", "H 0.183 -0.862 -1.231", "O -2.070 2.156 -0.283", "O -1.603 1.026 -1.039", "O 2.013 -2.714 0.624", "O -0.666 -2.532 1.328", "O -2.645 -1.051 0.155", "H 1.394 0.104 2.453", "H 0.772 2.364 1.875", "H -0.931 0.658 2.058", "H 0.616 1.800 -3.573", "H 0.492 3.414 -1.773", "H 2.624 2.452 -2.388", "H -2.672 2.589 -0.914", "H -2.066 0.239 -0.597", "H 2.344 -1.874 0.240", "H 2.556 -2.858 1.414", "H 0.288 -2.556 1.070", "H -0.663 -2.372 2.283", "H -1.900 -1.581 0.541", "H -3.100 -1.654 -0.453"], "saddle 5": ["F -0.789 3.204 -1.249", "Ge 0.118 1.943 -0.251", "Si -0.924 2.129 1.904", "Si 2.419 2.349 -0.798", "H -0.434 0.606 -1.093", "O -1.588 -2.048 -2.214", "O -0.940 -0.534 -1.505", "O 1.374 -0.020 0.973", "O -0.731 -1.746 0.940", "O -0.881 -4.026 -0.505", "H 0.127 2.382 2.919", "H -1.890 3.255 1.879", "H -1.628 0.861 2.209", "H 2.929 1.212 -1.599", "H 2.519 3.605 -1.584", "H 3.191 2.477 0.462", "H -1.048 -1.997 -3.021", "H -0.921 -0.948 -0.594", "H 1.746 0.129 1.856", "H 0.691 -0.723 1.083", "H -1.472 -1.652 1.557", "H -0.756 -2.677 0.601", "H -0.022 -4.407 -0.743", "H -1.090 -3.375 -1.228"]}, "notes_on_the_results": {"doubts": ["For saddle 4: Its closed shell is unstable: letting the spins polarise lowers PBE0's energy by 0.02 eV in a small basis, but the energies are the closed shell's."]}, "run_times": ["search by a learned potential (OrbMol-v2) plus a model of solvation, 2 runs (24 atoms): 247 to 798 s each on 32 vCPUs (AMD EPYC).", "convergence of saddles, with the descents to their ends, by B3LYP-D4 in C-PCM water, in PySCF, 8 runs (24 atoms): 437 to 1,104 s each on 8 vCPUs (AMD EPYC, Intel Xeon).", "relaxation of the lowest candidates by B3LYP-D4 in C-PCM water, in PySCF, 6 runs (24 atoms): 133 to 439 s each on 8 vCPUs (AMD EPYC, Intel Xeon).", "vibrations by B3LYP-D4 in C-PCM water, in PySCF, 12 runs (24 atoms): 527 to 984 s each on 16 vCPUs (AMD EPYC, Intel Xeon).", "def2-TZVPD single points in PySCF, in four functionals in SMD water, and in ωB97M-V also in C-PCM and a vacuum, 18 runs (3 to 24 atoms): 18 to 983 s each on 4 vCPUs (AMD EPYC, Intel Xeon).", "search by a learned potential (OrbMol-v2) plus a model of solvation, 4 runs (11 to 13 atoms): 16 to 167 s each on 16 vCPUs (AMD EPYC).", "relaxation of the lowest candidates by B3LYP-D4 in C-PCM water, in PySCF, 5 runs (3 to 13 atoms): 17 to 130 s each on 4 vCPUs (AMD EPYC).", "vibrations by B3LYP-D4 in C-PCM water, in PySCF, 5 runs (3 to 13 atoms): 7 to 341 s each on 4 vCPUs (AMD EPYC, Intel Xeon).", "search by a learned potential (OrbMol-v2) plus a model of solvation, 2 runs (3 to 4 atoms): 10 to 60 s each on 4 vCPUs (AMD EPYC)."]}